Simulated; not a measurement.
{"formula": "Sc5InGa4", "space_group": "P4/mmm", "property": "magnetic moments under pressure", "method": {"name": "r²SCAN, from cells of slightly less and more volume with the shape and atoms relaxed, at 0 K", "program": "dft", "known_error": "In our tests of r²SCAN on three strongly magnetic metals, the net moment's fall with pressure was within 12% of the measured one in two of them, but three times too small in YFe₂, and in 29 crystals whose d ln m/d ln V was 1 or more, another meta-GGA found no magnetic order in half, and typically differed by a factor of two in the rest."}, "caution": "The crystal's structure or ground state is in some doubt; see the notes after the results.", "structure": {"cell": {"a": 3.328, "c": 17.512}, "sites": [["Sc", "1a", 0, 0, 0], ["Sc", "2g", 0, 0, 0.1918], ["Sc", "2g", 0, 0, 0.386], ["In", "1d", 0.5, 0.5, 0.5], ["Ga", "2h", 0.5, 0.5, 0.0957], ["Ga", "2h", 0.5, 0.5, 0.2892]], "relaxed_in": "r²SCAN", "starting_structure": "a calculated one from the Alexandria database"}, "values": {"log_moment_slope_with_log_volume": 2.26, "hydrostatic_bulk_modulus_GPa": 79.4}, "ground_state": {"method": "r²SCAN", "program": "dft", "energy_above_hull_meV_per_atom": 53, "magnetic_order": "antiferromagnetic"}, "notes_on_the_results": {"notes": ["With 2% less and more volume (steps of 0.02 in ln V), and the shape and atoms relaxed, in the same magnetic order, the pressure changes by +1.65 and −1.52 GPa, which is a bulk modulus of 79.4 GPa. Each 1% of volume changes a by 0.28% and c by 0.44%.", "The integral of the spin density's size, which is 0.10 μB per atom, changes by −4.49% when squeezed and by +4.54% when stretched, so d ln m/d ln V is 2.26.", "The remaining notes are on the crystal's structure and ground state.", "Only some starts reach its moments, and DFT often gives such a metal moments that the real one lacks, so this one's may not be real."]}, "run_times": {"this_property": ["r²SCAN relaxation in a fixed cell, 7 runs (10 atoms, 484 k-points, spin-polarised): from 27 s (1 step) to 74 s (4 steps) on 16 vCPUs (AMD EPYC), summing to 5.5 min."]}}